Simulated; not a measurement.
{"formula": "Fe3TeO8", "space_group": "P2", "property": "magnetic ground state among collinear orders", "method": {"name": "r²SCAN+U (U = 2.5 eV on Fe)", "program": "dft", "known_error": "On oxides and halides with a U in our tests, it told rightly whether a magnet has a net moment or is an antiferromagnet in 158 of 184, missed measured ordered moments by 0.3 μB on average, and gave an order to 10 of 11 that really have none. Its competing phases and elements may have used any of our builds. Put on one zero, their energies agreed within 0.13 meV per atom in nine of ten, but about one magnetic run in fifty ended in another state."}, "notes": ["The moments are spins alone, and a site's is that within a sphere whose radius is about 0.4 of its atom's shortest bond.", "A label such as Fe1 counts that element's sites, in the structure's order.", "The values with spin–orbit coupling rest on a further run, with no atom moved and the spins started along c. All the others leave it out.", "In our tests on oxides, the gap in r²SCAN with a U missed measured ones by 0.5 eV on average, and was about as often too wide as too narrow."], "caution": "Some of these results are doubtful; see the notes after them.", "values": {"magnetic_order": "ferrimagnetic", "kind_of_order_is_decided_in_this_method": true, "net_moment_μB_per_formula_unit": 4.0, "magnetisation_T": 0.37, "site_moments_μB": {"Fe1": 3.94, "Fe2": 3.42, "Fe3": -3.91, "O2": 0.1}, "with_spin_orbit": {"sizes_of_spin_moments_μB": {"Fe": {"from": 3.42, "to": 3.94}}, "net_spin_moment_μB_per_formula_unit": 4.0}, "without_it_on_the_same_k_points": {"sizes_of_spin_moments_μB": {"Fe": {"from": 3.42, "to": 3.94}}, "net_spin_moment_μB_per_formula_unit": 4.0}, "list_of_orders": [{"order": "the ground state's order (spins opposed in none of the Fe1–Fe2 pairs at 3.04 Å, all of the Fe2–Fe3 pairs at 3.48 Å and all of the Fe1–Fe3 pairs at 3.66 Å)", "energy_meV_per_magnetic_atom": -94}, {"order": "spins opposed in half of the Fe1–Fe2 pairs at 3.04 Å, half of the Fe2–Fe3 pairs at 3.48 Å and all of the Fe1–Fe3 pairs at 3.66 Å", "energy_meV_per_magnetic_atom": -79}, {"order": "spins opposed in none of the Fe1–Fe2 pairs at 3.04 Å, all of the Fe2–Fe3 pairs at 3.48 Å and none of the Fe1–Fe3 pairs at 3.66 Å", "energy_meV_per_magnetic_atom": -74}, {"order": "spins opposed in all of the Fe1–Fe2 pairs at 3.04 Å, none of the Fe2–Fe3 pairs at 3.48 Å and all of the Fe1–Fe3 pairs at 3.66 Å", "energy_meV_per_magnetic_atom": -57}, {"order": "parallel spins", "energy_meV_per_magnetic_atom": 0}]}, "structure": {"cell": {"a": 4.554, "b": 5.546, "c": 4.953, "beta": 90.86}, "sites": [["Fe", "1a", 0, 0, 0], ["Fe", "1b", 0, 0.3188, 0.5], ["Fe", "1c", 0.5, 0.4798, 0], ["Te", "1d", 0.5, 0.8096, 0.5], ["O", "2e", 0.2098, 0.275, 0.8165], ["O", "2e", 0.247, 0.0443, 0.334], ["O", "2e", 0.2741, 0.7759, 0.8206], ["O", "2e", 0.269, 0.5507, 0.3315]], "relaxed_in": "r²SCAN+U (U = 2.5 eV on Fe)", "starting_structure": "a calculated one from the Alexandria database"}, "ground_state": {"method": "r²SCAN+U", "program": "dft", "energy_above_hull_meV_per_atom": 71}, "notes_on_the_results": {"notes": ["By their coarse meshes of k-points, the list's energies can be several meV off.", "Spins are parallel out to 3.04 Å, and opposed in all of the Fe2–Fe3 pairs at 3.46 Å and in all of the Fe1–Fe3 pairs at 3.50 Å.", "This is the lowest state found from 21 collinear starts. The list's distances and energies, per Fe, are from rougher runs with fewer k-points, on the structure relaxed from parallel spins. With the two compared states relaxed and with the full k-points, this state lies 99 meV per Fe below parallel spins. The list leaves out further states, from −66 up.", "The electrons with a U may settle in several states, and this is the lowest that a search found in this cell."]}}